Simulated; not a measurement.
{"formula": "K4NpO5", "space_group": "P-1", "property": "magnetic ground state among collinear orders", "method": {"name": "r²SCAN+U (U = 1 eV on Np)", "program": "dft", "known_error": "Our tests don't give its error for the magnetic order of a compound of Np or Pu, and it can choose the wrong order, or give one to a crystal that really has none."}, "notes": ["The moments are spins alone, and a site's is that within a sphere whose radius is about 0.4 of its atom's shortest bond.", "A label such as O1 counts that element's sites, in the structure's order.", "The values with spin–orbit coupling rest on a further run, with no atom moved and the spins started along c. All the others leave it out. A small change in an actinide's spin doesn't show that the coupling matters little.", "The moments on neptunium are the spins alone, without the orbital moment, which opposes the spin and is usually as large or larger. The real moments on neptunium, and their order, may be quite different, or they may vanish.", "With spin–orbit coupling a gap in r²SCAN+U is usually too narrow, so it needn't be nearer the real one than the gap without."], "caution": "Some of these results are doubtful; see the notes after them.", "values": {"magnetic_order": "antiferromagnetic", "kind_of_order_is_decided_in_this_method": true, "net_moment_μB_per_formula_unit": 0.0, "site_moments_μB": {"Np": [1.04, -1.04], "O1": [0.05, -0.05], "O2": [0.06, -0.06], "O3": [0.06, -0.06], "O4": [0.06, -0.06]}, "with_spin_orbit": {"sizes_of_spin_moments_μB": {"Np": 0.96}}, "without_it_on_the_same_k_points": {"sizes_of_spin_moments_μB": {"Np": 1.04}}, "list_of_orders": [{"order": "the ground state's order (spins opposed in all of the Np–Np pairs at 3.55 Å, 1/3 at 6.42 Å and 1/3 at 6.46 Å)", "energy_meV_per_magnetic_atom": -2.3}, {"order": "spins opposed in all of the Np–Np pairs at 3.55 Å, none at 6.42 Å and all at 6.46 Å", "energy_meV_per_magnetic_atom": -2.3}, {"order": "spins opposed in all of the Np–Np pairs at 3.55 Å, 2/3 at 6.42 Å and none at 6.46 Å", "energy_meV_per_magnetic_atom": -2.3}, {"order": "spins opposed in all of the Np–Np pairs at 3.55 Å, none at 6.42 Å and 1/3 at 6.46 Å", "energy_meV_per_magnetic_atom": -2.3}, {"order": "parallel spins", "energy_meV_per_magnetic_atom": 0}]}, "structure": {"cell": {"a": 6.423, "b": 6.46, "c": 9.674, "alpha": 108.91, "beta": 101.44, "gamma": 102.31}, "sites": [["K", "1a", 0, 0, 0], ["K", "1f", 0.5, 0, 0.5], ["K", "2i", -0.0028, 0.6103, 0.1994], ["K", "2i", 0.0194, 0.8019, 0.5964], ["K", "2i", 0.4994, 0.8012, 0.0968], ["Np", "2i", 0.4942, 0.4054, 0.3048], ["O", "2i", 0.2899, 0.4072, 0.1109], ["O", "2i", 0.2943, 0.0956, 0.2659], ["O", "2i", 0.3033, 0.2863, 0.657], ["O", "2i", 0.3048, 0.7443, 0.8075], ["O", "2i", 0.3165, 0.5696, 0.4636]], "relaxed_in": "r²SCAN+U (U = 1 eV on Np)", "starting_structure": "a guess, made by putting other elements into another crystal's structure, and relaxing or resizing it with learned potentials"}, "ground_state": {"method": "r²SCAN+U", "program": "dft", "energy_above_hull_meV_per_atom": 0}, "notes_on_the_results": {"notes": ["By their coarse meshes of k-points, the list's energies can be several meV off.", "Spins are opposed in all of the Np–Np pairs at 3.55 Å. The spins form alternating (001) layers, 3.4 to 5.3 Å apart.", "This is the lowest state found from 17 collinear starts. The list's distances and energies, per Np, are from rougher runs with fewer k-points, on the structure relaxed from parallel spins. With the full k-points, and relaxed only where that promised a gain, this state lies 2.3 meV per Np below parallel spins. Relaxing this order promised next to no gain, so its structure is the one to which the parallel start relaxed. The list leaves out further states, from −2.3 up.", "The electrons with a U may settle in several states, and this is the lowest that a search found in this cell."]}}